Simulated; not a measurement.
{"formula": "Mn2FeAl3", "space_group": "P4/mmm", "property": "surface energy and work function", "of": {"face": "(1 0 3)", "termination": "Mn2FeAl3, with Mn2FeAl3 at 2.17 Å beneath it as cut"}, "method": {"name": "r²SCAN on a slab", "program": "dft", "known_error": "In our r²SCAN tests on four faces of Fe and Ni, work functions were 0.25 to 1.0 eV too low, and Fe's mean surface energy matched measurement; other magnets' are untested."}, "notes": ["The slab was started in the crystal's magnetic order, and no other was tried at the face.", "The surface stress is rough: in our test on one face of a metal, it went from 0.8 to 1.9 N/m with the mesh and the thickness.", "The moments are sizes, for each element's outermost atoms, however deep those lie. Each is within a sphere whose radius is about 0.4 of its atom's shortest bond, so a change in that bond at the face changes the value by that alone.", "The slab is bare and stoichiometric. A learned potential (PET-OMat) chose its cut and starting positions, from which r²SCAN relaxed it. A reconstruction may have been missed, and no other thickness was tried.", "The remaining notes are on the crystal's structure and ground state.", "r²SCAN puts the magnetic metals Cr, Fe and Co too low in energy beside many of their compounds, so one that has been made can seem unstable, most of all where that element is among its competing phases.", "r²SCAN can give a metal moments that are too large, or that the real one lacks, and can choose the wrong order."], "values": {"surface_energy_J_per_m2": 1.59, "work_function_eV": 4.6, "tensile_surface_stress_averaged_over_directions_N_per_m": 0.8, "outer_atoms_move_out_from_slab_middle_A": {"Al": 0.15, "Mn": 0.13, "Fe": -0.26}, "moment_within_spheres_of_topmost_atoms_μB": {"Mn": 3.72, "Fe": 2.58}, "their_moment_within_spheres_in_the_crystal_μB": {"Mn": 2.83, "Fe": 2.61}}, "structure": {"cell": {"a": 2.717, "c": 10.779}, "sites": [["Mn", "2g", 0, 0, 0.3319], ["Fe", "1a", 0, 0, 0], ["Al", "1d", 0.5, 0.5, 0.5], ["Al", "2h", 0.5, 0.5, 0.1657]], "relaxed_in": "r²SCAN", "starting_structure": "a calculated one from the Alexandria database", "slab": {"atoms": 30, "thickness_A": 10.8, "surface_cell": {"a": 2.72, "b": 13.51, "gamma": 90.0}}}, "ground_state": {"method": "r²SCAN", "program": "dft", "energy_above_hull_meV_per_atom": 17, "magnetic_order": "ferrimagnetic"}, "notes_on_the_results": {"notes": ["The cut breaks 21.8 Mn–Al (2.63 to 2.64 Å), 10.9 Fe–Al (2.62 Å), 8.2 Al–Al (2.72 Å), 5.4 Mn–Mn (2.72 Å) and 2.7 Fe–Fe (2.72 Å) bonds per nm², for the two new faces together."]}, "run_times": {"this_property": ["The learned potential PET-OMat, first guess at the structure, which DFT may not use (6 atoms): 8 s on 4 vCPUs (Intel Xeon).", "The learned potential PET-OMat, screening and relaxations of candidate slabs, 3 runs (at most 96 atoms): from 31 s (1 face) to 2.8 min (14 faces) on 16 vCPUs, summing to 4.7 min.", "r²SCAN relaxation in a fixed cell (30 atoms, 42 k-points, spin-polarised, cell with vacuum, 6 steps): 70 s on 16 vCPUs (AMD EPYC).", "r²SCAN single point (30 atoms, 80 k-points, spin-polarised, cell with vacuum): 5 s on one H100 GPU.", "r²SCAN single point, 2 runs (6 atoms, spin-polarised): 19 s (2,800 k-points) and 41 s (2,400 k-points) on 4 vCPUs (AMD EPYC 9R45).", "r²SCAN relaxation in a fixed cell, 3 runs (spin-polarised, cell with vacuum): from 28 s (12 atoms, 196 k-points, 5 steps) to 2.1 min (48 atoms, 28 k-points, 6 steps) on 16 vCPUs (AMD EPYC), summing to 4.2 min.", "r²SCAN single point, 5 runs (spin-polarised): from 13 s (6 atoms, 2,880 k-points) to 2.0 min (48 atoms, 60 k-points, cell with vacuum) on 16 vCPUs (AMD EPYC), summing to 4.3 min.", "Together these used 3.9 vCPU-hours and 5 s of an H100.", "These runs were for 4 cuts of its faces together."]}}